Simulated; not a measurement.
{"material": "amorphous SiO₂/largely crystalline HfO₂ with an oxide layer of 75% La and 25% Tl", "family": "dipole layers between amorphous silica and largely crystalline hafnia", "design": {"dopant": "Tl", "codopant": "La", "share": 75}, "added_cations_1e14_per_cm2": {"La": 5.44, "Tl": 1.81}, "method": "Learned potentials made this structure. NEP89 quenched the two films, and PET-MAD relaxed them, and then, with every mass set to 25 u, melted the middle of the stack at 5000 K, held it at 3200 K for 4.5 ps, cooled it to 1400 K in 9 ps and then to 100 K, and relaxed it. r²SCAN at 500 eV (PAW, Γ point, dipole correction) then relaxed it for up to 12 steps, towards 0.12 eV/Å. Atoms tagged 0 stayed where the potentials put them, and those tagged 2 moved as one body. The undoped stacks' and crystalline oxides' values were calculated beforehand in the DFT code, with the same PAW files. A threshold shift is the vacuum step of a blank, which is the same stack with a layer of HfO₂, less this stack's.", "check_against_measurements": "This method missed its check: for six elements, differences between mean shifts were 0.32 V off, where 0.25 was allowed and predicting no change gives 0.44. That supports a large change's direction, and not its size. The other quantities are unchecked. No measured shift was compared for Tl.", "limits": "There is no silicon channel, gate metal or fixed charge, and the layer was put at the interface by hand. The potentials have no explicit long-range electrostatics. PET-MAD's energies favour large dipoles more than r²SCAN's do, so it probably exaggerates differences between layers. The slab's free faces can set its gap. The melt's height is fixed by an assumed volume for each oxide, which the added thickness mostly repeats.", "note": "This is one small glass. Its step scatters from glass to glass by 0.6 to 1.2 V, depending on the layer, so only the mean of many is a prediction. A state's shares are as the DFT code divides it among the atoms, and another division would give other shares.", "zero_of_the_shifts": "The blank only adds HfO₂ to HfO₂, which should shift nothing, yet its vacuum step lies 0.26 ± 0.05 V from that of the stack with no layer, for an unknown cause. So the zero of these shifts is unsure by about that much, and those from the blank were mostly more negative than the measured ones.", "threshold_shift_of_all_cells_V": {"mean": -0.825, "standard_error": 0.069, "cells": 127, "mean_from_the_stack_with_no_layer": -0.556}, "r2SCAN": {"vacuum_step_hafnia_less_silica_eV": -1.993, "slab_gap_eV": 2.489, "highest_filled_state_shares": {"O": 0.94, "Si": 0.06, "Hf": 0.0, "La": 0.0, "Tl": 0.01}, "lowest_empty_state_shares": {"O": 0.46, "Si": 0.12, "Hf": 0.03, "La": 0.23, "Tl": 0.15}, "threshold_shift_V": 0.703, "largest_force_left_eV_per_angstrom": 1.568, "dopants": {"La": {"effective_coordination_number": 4.99, "oxygen_bond_angstrom": 2.414, "share_of_its_oxygens_on_Si": 0.61, "share_of_its_oxygens_on_Hf": 0.48}, "Tl": {"effective_coordination_number": 4.91, "oxygen_bond_angstrom": 2.742, "share_of_its_oxygens_on_Si": 0.92, "share_of_its_oxygens_on_Hf": 0.0}}, "Si_O_Si_bridges": 39, "oxygens_on_one_Si": 17, "O_O_bonds": 0}, "structure_from_the_learned_potentials": {"cell_angstrom": [10.5, 10.5, 30.0], "elements": "O Si O Si O O O Si Si Si Si O O O O O O O Si O O O O O O O O Si Si O O O Si Si Si Si O O O O O Si O Si Si O O Si O O O Si Si Si O O Si O O O O O O O O O O Si Si O O Si O O O Hf Hf O O O O Hf Hf O O Hf O O O Hf Hf O Hf O O O O O O Hf Hf Hf O Hf Hf O O O O O O O O O Hf Hf Hf O O O O Hf Hf O O O Hf O O Hf O Hf Hf O Hf O O O O Hf O O O O O O O La Tl La O O O La La O La O Tl O La O", "tags": "000111001000100001110011001000101100001100001110000111111100111110111110122111221122221221111121112222111211111111122221222222111121212122122222111111111111111111", "positions_angstrom": [[5.39, 8.342, 6.088], [2.246, 3.444, 6.172], [2.34, 6.485, 8.156], [8.707, 5.805, 16.328], [9.093, 5.387, 10.723], [3.644, 5.802, 18.515], [1.194, 2.421, 5.454], [0.856, 8.887, 6.67], [10.174, 6.349, 11.55], [4.861, 2.137, 6.786], [2.404, 6.354, 6.527], [0.125, 1.775, 7.78], [0.522, 7.119, 10.383], [1.341, 10.381, 6.233], [5.27, 7.155, 8.404], [6.27, 3.005, 6.798], [5.158, 4.375, 8.647], [3.551, 2.925, 10.542], [2.79, 1.514, 10.89], [7.813, 5.91, 14.998], [3.773, 2.955, 5.88], [7.704, 4.504, 8.682], [6.893, 0.209, 10.436], [6.037, 2.791, 10.48], [3.962, 6.274, 6.158], [1.108, 8.76, 8.268], [2.735, 8.131, 10.159], [6.443, 4.4, 7.651], [5.823, 9.786, 6.702], [7.312, 9.922, 6.113], [9.135, 10.366, 10.945], [1.628, 7.661, 5.932], [6.274, 2.958, 12.074], [7.501, 9.555, 14.537], [0.986, 2.712, 8.76], [5.941, 8.342, 9.259], [6.418, 5.698, 6.659], [5.719, 9.681, 8.33], [3.514, 0.081, 10.683], [3.095, 3.306, 14.45], [4.353, 1.982, 8.338], [0.433, 1.247, 6.276], [5.031, 0.62, 6.228], [8.786, 10.09, 6.666], [7.814, 0.512, 11.743], [5.227, 8.449, 10.71], [3.568, 8.777, 12.711], [1.553, 7.498, 9.17], [9.752, 8.802, 6.403], [9.444, 0.815, 5.814], [1.853, 4.984, 5.837], [3.623, 1.987, 13.653], [9.284, 5.032, 9.073], [3.713, 8.982, 11.118], [0.64, 5.515, 12.565], [2.504, 1.603, 12.501], [4.705, 5.961, 17.16], [8.655, 9.988, 15.49], [0.121, 3.906, 9.407], [8.699, 10.322, 8.281], [7.556, 8.33, 9.596], [9.224, 7.335, 12.435], [7.653, 2.016, 12.29], [9.871, 6.11, 8.126], [1.451, 1.708, 9.986], [2.088, 3.343, 7.771], [5.086, 2.221, 12.932], [8.13, 9.87, 9.687], [4.782, 3.047, 9.495], [7.578, 10.047, 13.024], [8.493, 7.104, 17.328], [5.295, 6.881, 6.802], [6.001, 9.519, 18.888], [7.787, 0.559, 24.542], [7.459, 9.309, 22.728], [4.935, 5.818, 20.407], [7.329, 0.558, 19.31], [8.807, 7.41, 20.211], [10.228, 0.564, 24.491], [4.93, 9.315, 22.532], [3.538, 0.602, 20.669], [2.073, 4.107, 19.135], [1.097, 4.059, 23.017], [2.536, 4.058, 24.543], [4.977, 7.563, 24.49], [8.933, 5.809, 24.117], [8.816, 4.183, 20.131], [7.787, 4.059, 24.546], [2.21, 2.309, 22.729], [9.833, 2.355, 20.457], [7.154, 7.755, 18.796], [3.839, 0.851, 14.821], [7.216, 3.907, 18.74], [6.067, 0.624, 20.907], [2.537, 0.558, 24.543], [0.805, 4.056, 20.909], [8.513, 9.472, 18.763], [0.773, 0.544, 20.788], [7.459, 2.31, 22.73], [3.682, 5.808, 24.118], [3.682, 9.307, 24.117], [6.347, 4.06, 23.018], [1.875, 3.8, 17.049], [10.037, 5.839, 20.477], [9.856, 9.248, 20.399], [2.209, 9.309, 22.729], [1.324, 0.702, 17.14], [6.1, 7.668, 20.805], [5.577, 7.286, 17.488], [0.923, 5.828, 18.999], [0.711, 2.466, 19.011], [3.584, 4.156, 20.504], [5.998, 2.186, 18.76], [6.085, 3.92, 20.812], [4.662, 2.321, 20.415], [1.096, 0.559, 23.018], [8.933, 2.309, 24.119], [10.228, 4.064, 24.487], [10.182, 2.316, 22.533], [8.756, 0.583, 20.751], [7.788, 7.559, 24.542], [1.097, 7.559, 23.015], [8.932, 9.309, 24.118], [2.537, 7.557, 24.541], [10.181, 9.318, 22.531], [10.18, 5.818, 22.532], [4.645, 9.332, 20.409], [0.804, 7.59, 20.898], [8.594, 2.09, 18.642], [2.159, 7.599, 19.083], [2.209, 5.808, 22.728], [2.015, 0.504, 19.134], [6.346, 7.559, 23.017], [10.287, 5.939, 15.926], [6.346, 0.558, 23.016], [3.257, 2.262, 18.802], [7.46, 5.808, 22.731], [10.228, 7.564, 24.488], [3.241, 9.402, 18.88], [3.682, 2.308, 24.119], [4.932, 2.315, 22.534], [4.977, 4.063, 24.49], [4.978, 0.56, 24.489], [4.93, 5.818, 22.533], [3.937, 6.189, 15.736], [6.648, 5.771, 19.236], [0.694, 9.185, 18.904], [10.442, 2.409, 16.905], [0.761, 9.237, 12.568], [3.935, 2.668, 16.579], [3.628, 7.468, 20.519], [1.536, 8.065, 14.654], [8.466, 4.395, 17.165], [1.75, 5.676, 14.801], [0.04, 8.52, 16.569], [6.526, 4.449, 12.541], [3.658, 8.769, 15.111], [2.056, 7.721, 17.123], [10.392, 3.186, 12.048], [6.306, 8.566, 14.709], [7.148, 6.529, 13.007], [5.453, 4.469, 17.242]]}, "structure_after_r2SCAN": {"cell_angstrom": [10.5, 10.5, 30.0], "elements": "O Si O Si O O O Si Si Si Si O O O O O O O Si O O O O O O O O Si Si O O O Si Si Si Si O O O O O Si O Si Si O O Si O O O Si Si Si O O Si O O O O O O O O O O Si Si O O Si O O O Hf Hf O O O O Hf Hf O O Hf O O O Hf Hf O Hf O O O O O O Hf Hf Hf O Hf Hf O O O O O O O O O Hf Hf Hf O O O O Hf Hf O O O Hf O O Hf O Hf Hf O Hf O O O O Hf O O O O O O O La Tl La O O O La La O La O Tl O La O", "tags": "000111001000100001110011001000101100001100001110000111111100111110111110122111221122221221111121112222111211111111122221222222111121212122122222111111111111111111", "positions_angstrom": [[5.39, 8.342, 6.088], [2.246, 3.444, 6.172], [2.34, 6.485, 8.156], [8.15, 6.555, 15.915], [9.034, 5.435, 10.641], [3.177, 6.171, 18.078], [1.194, 2.421, 5.454], [0.856, 8.887, 6.67], [10.06, 6.446, 11.457], [4.861, 2.137, 6.786], [2.404, 6.354, 6.527], [0.125, 1.775, 7.78], [0.507, 7.122, 10.33], [1.341, 10.381, 6.233], [5.27, 7.155, 8.404], [6.27, 3.005, 6.798], [5.158, 4.375, 8.647], [3.538, 2.937, 10.517], [2.806, 1.502, 10.826], [7.235, 6.688, 14.6], [3.773, 2.955, 5.88], [7.704, 4.504, 8.682], [6.809, 0.271, 10.344], [6.042, 2.802, 10.45], [3.962, 6.274, 6.158], [1.108, 8.76, 8.268], [2.753, 8.125, 10.149], [6.443, 4.4, 7.651], [5.823, 9.786, 6.702], [7.312, 9.922, 6.113], [9.002, 10.421, 10.992], [1.628, 7.661, 5.932], [6.248, 3.043, 12.041], [7.05, 10.276, 14.57], [0.986, 2.712, 8.76], [5.941, 8.342, 9.259], [6.418, 5.698, 6.659], [5.719, 9.681, 8.33], [3.574, 0.094, 10.604], [2.957, 3.652, 14.038], [4.353, 1.982, 8.338], [0.433, 1.247, 6.276], [5.031, 0.62, 6.228], [8.786, 10.09, 6.666], [7.643, 0.558, 11.715], [5.233, 8.417, 10.726], [3.551, 8.868, 12.696], [1.553, 7.498, 9.17], [9.752, 8.802, 6.403], [9.444, 0.815, 5.814], [1.853, 4.984, 5.837], [3.516, 2.234, 13.511], [9.287, 5.033, 9.017], [3.705, 9.007, 11.111], [0.448, 5.631, 12.542], [2.471, 1.587, 12.421], [4.263, 6.501, 16.816], [8.276, 10.981, 15.274], [0.121, 3.906, 9.407], [8.699, 10.322, 8.281], [7.543, 8.353, 9.632], [9.102, 7.521, 12.184], [7.594, 2.056, 12.302], [9.872, 6.076, 8.041], [1.457, 1.689, 9.95], [2.088, 3.343, 7.771], [5.044, 2.314, 12.885], [8.081, 9.921, 9.68], [4.776, 3.05, 9.485], [7.197, 10.066, 12.926], [7.872, 7.84, 16.903], [5.295, 6.881, 6.802], [5.427, 10.185, 18.436], [7.195, 1.191, 24.08], [6.867, 9.941, 22.267], [4.383, 6.41, 19.947], [6.755, 1.213, 18.868], [8.249, 8.044, 19.769], [9.636, 1.196, 24.03], [4.338, 9.947, 22.071], [2.955, 1.214, 20.211], [1.505, 4.71, 18.683], [0.504, 4.691, 22.556], [1.944, 4.69, 24.082], [4.385, 8.196, 24.029], [8.341, 6.441, 23.656], [8.267, 4.821, 19.688], [7.195, 4.691, 24.085], [1.618, 2.941, 22.268], [9.265, 3.003, 19.988], [6.588, 8.413, 18.384], [3.612, 1.287, 14.847], [6.685, 4.559, 18.262], [5.482, 1.254, 20.455], [1.945, 1.19, 24.082], [0.228, 4.673, 20.451], [7.941, 10.129, 18.366], [0.19, 1.154, 20.314], [6.867, 2.942, 22.269], [3.089, 6.44, 23.657], [3.09, 9.939, 23.656], [5.754, 4.692, 22.557], [1.285, 4.442, 16.555], [9.468, 6.472, 20.019], [9.278, 9.889, 19.948], [1.617, 9.941, 22.268], [0.67, 1.226, 16.706], [5.519, 8.317, 20.366], [4.902, 7.925, 17.203], [0.38, 6.447, 18.568], [0.144, 3.074, 18.54], [2.986, 4.74, 20.116], [5.416, 2.83, 18.307], [5.507, 4.547, 20.354], [4.075, 2.945, 19.971], [0.504, 1.191, 22.557], [8.341, 2.942, 23.658], [9.636, 4.696, 24.026], [9.59, 2.948, 22.072], [8.174, 1.255, 20.308], [7.196, 8.191, 24.082], [0.505, 8.191, 22.554], [8.34, 9.941, 23.656], [1.945, 8.19, 24.08], [9.589, 9.95, 22.07], [9.588, 6.45, 22.071], [4.072, 9.961, 19.932], [0.227, 8.218, 20.461], [8.023, 2.748, 18.165], [1.565, 8.231, 18.659], [1.617, 6.44, 22.268], [1.427, 1.132, 18.666], [5.754, 8.191, 22.556], [9.715, 6.773, 15.534], [5.754, 1.19, 22.556], [2.667, 2.875, 18.357], [6.868, 6.44, 22.27], [9.636, 8.196, 24.027], [2.669, 10.037, 18.389], [3.09, 2.94, 23.658], [4.34, 2.947, 22.074], [4.385, 4.695, 24.029], [4.386, 1.193, 24.028], [4.338, 6.45, 22.072], [3.517, 6.614, 15.395], [6.137, 6.411, 18.843], [0.137, 9.766, 18.455], [9.838, 2.989, 16.405], [0.762, 9.517, 12.112], [3.541, 3.352, 16.231], [3.07, 8.06, 20.007], [1.041, 8.801, 14.375], [7.987, 5.118, 16.735], [1.273, 6.339, 14.68], [-0.435, 9.277, 16.08], [6.524, 4.542, 12.444], [3.366, 9.263, 15.131], [1.623, 8.164, 16.712], [10.387, 3.282, 12.028], [5.789, 9.591, 15.153], [6.985, 6.763, 12.404], [5.148, 5.099, 16.818]]}, "run_times": ["melt and quench of 2 cells with the learned potential PET-MAD, 64 runs (162 atoms): 4,202 to 8,250 s each on 4 vCPUs (AMD EPYC).", "r²SCAN relaxation, 127 runs (162 atoms): 141 to 1,299 s each on 16 vCPUs (AMD EPYC, Intel Xeon).", "HSE06 single point, 4 runs (162 atoms): 503 to 770 s each on 16 vCPUs (AMD EPYC, Intel Xeon)."]}